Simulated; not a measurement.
{"formula": "Zn(H2SO4)2(HSO4)2", "space_group": "P2_1/c", "property": "effective masses", "method": {"name": "r²SCAN+rVV10 without spin–orbit coupling or phonons, as the bare bands' conductivity masses, averaged over each edge's carriers at 300 K", "program": "The DFT code and BoltzTraP2 26.3.1", "known_error": "We have no test on bands as narrow as its holes', whose masses depend strongly on the functional, and whose real carriers often hop as small polarons, while in our tests the electrons' masses of 12 semiconductors were 8% off HSE06's."}, "notes": ["A carrier's mass is the harmonic mean over directions.", "The distance to the next band is the least at one k-point, among the states within 0.1 eV of the edge.", "Values are capped at 50 mₑ. A heavier mass is only rough, and the interpolation's noise can make it far too light.", "Coordinates of k are in the reciprocal axes of the conventional cell.", "The remaining notes are on the crystal's structure and ground state.", "The gap in r²SCAN+rVV10 is typically 20 to 30% too narrow, by our tests."], "structure": {"cell": {"a": 4.983, "b": 15.278, "c": 7.689, "beta": 104.29}, "sites": [["Zn", "2a", 0, 0, 0], ["H", "4e", 0.1707, 0.2308, 0.7989], ["H", "4e", 0.2811, 0.5257, 0.0963], ["H", "4e", 0.4421, 0.7385, 0.8622], ["S", "4e", 0.1361, 0.6666, 0.2484], ["S", "4e", 0.4232, 0.0853, 0.7611], ["O", "4e", 0.0274, 0.1079, 0.1729], ["O", "4e", 0.0503, 0.2357, 0.3656], ["O", "4e", 0.2691, 0.0398, 0.5848], ["O", "4e", 0.2833, 0.5639, 0.7041], ["O", "4e", 0.2964, 0.6289, 0.135], ["O", "4e", 0.3023, 0.0596, 0.9068], ["O", "4e", 0.3236, 0.7162, 0.4056], ["O", "4e", 0.3726, 0.1787, 0.717]], "relaxed_in": "r²SCAN+rVV10", "starting_structure": "a calculated one from the Materials Project"}, "values": {"electron_mass_mₑ": 0.6, "electron_masses_by_direction_mₑ": {"at 16° from a": 0.57, "along b": 0.6, "at 16° from the normal to the ab plane": 0.63}, "electron_density_of_states_mass_mₑ": 0.59, "effective_density_of_conduction_states_at_300_K_per_cm3": 1.1e+19, "conduction_bottom_at": "Γ", "distance_to_the_next_conduction_band_eV": 0.4, "hole_mass_mₑ": 6.6, "hole_masses_by_direction_mₑ": {"at 5° from a": 2.5, "at 5° from the normal to the ab plane": 22, "along b": "over 50"}, "hole_density_of_states_mass_mₑ": 9.1, "effective_density_of_valence_states_at_300_K_per_cm3": 6.9e+20, "valence_top_at": "zone-boundary point k = (0.5, 0.5, −0.5)", "distance_to_the_next_valence_band_eV": 0.0}, "ground_state": {"method": "r²SCAN+rVV10", "program": "dft", "energy_above_hull_meV_per_atom": 0, "magnetic_order": "none"}, "notes_on_the_results": {"notes": ["Holes, whose edge lies at the zone-boundary point k = (0.5, 0.5, −0.5): 2.53 mₑ at 5° from a, 22.1 at 5° from the normal to the ab plane and 92 along b, with a harmonic mean of 6.65. Their density-of-states mass, with all bands and valleys, is 9.11 mₑ. Two bands meet at the edge, to within 5 meV."]}, "run_times": {"this_property": ["r²SCAN+rVV10 single point with band energies, 7 runs (54 atoms, 20 k-points): from 11 s (bands at 1 k-point) to 67 s (bands at 320 k-points) on 16 vCPUs (AMD EPYC), summing to 5.0 min.", "BoltzTraP2, band interpolation and Boltzmann transport (54 atoms, 12 bands, 516 irreducible k-points): 13 s on 4 vCPUs (AMD EPYC).", "Together these used 82 vCPU-minutes."]}}